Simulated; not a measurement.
{"formula": "Pd6Au5Al", "space_group": "Cmmm", "property": "Bader charges", "method": {"name": "r²SCAN, with Bader's analysis of the density", "program": "our DFT code", "known_error": "In our tests on over 100 crystals, our DFT code's and VASP's mean charges of an element differed by 0.01 e in the median, and by about 0.3 e at most, in perchlorates, where our DFT code's match a calculation with all the electrons."}, "notes": ["Sites are numbered by element in the order of the structure's list, and are given only where an element's atoms differ by 0.05 e or more.", "A Bader charge is not an oxidation state: in a salt it's usually smaller, and in an alloy it also counts how the atoms share the space.", "Our own script averages the atoms' charges, and gives any maximum of the density on a bond between two like atoms of a non-metal or metalloid to those atoms.", "Electrons between the atoms, as in an electride, count as an atom's unless the density has a maximum there.", "The values leave out spin–orbit coupling."], "values": {"mean_charges_e": {"Pd": -0.18, "Au": -0.15, "Al": 1.83}, "charges_of_unlike_sites_e": {"Pd1": -0.28, "Pd2": -0.13, "Au1": -0.12, "Au2": -0.13, "Au3": -0.2}, "mean_basin_volumes_Å3": {"Pd": 16.0, "Au": 17.6, "Al": 6.9}}, "structure": {"cell": {"a": 4.275, "b": 12.808, "c": 6.98}, "sites": [["Pd", "4k", 0, 0, 0.2722], ["Pd", "8n", 0, 0.3418, 0.258], ["Au", "2b", 0.5, 0, 0], ["Au", "4i", 0, 0.1669, 0], ["Au", "4j", 0, 0.1722, 0.5], ["Al", "2c", 0.5, 0, 0.5]], "relaxed_in": "r²SCAN", "starting_structure": "a guess, made by putting other elements into a known structure and scaling its cell"}, "ground_state": {"method": "r²SCAN", "program": "our DFT code", "energy_above_hull_meV_per_atom": 7, "magnetic_order": "none"}, "notes_on_the_results": {"notes": ["The remaining notes are on the crystal's structure and ground state.", "Another structure of this formula, one from Alexandria in space group Immm, lies 7 meV per atom below the crystal."]}, "run_times": {"this_property": ["Our DFT code, r²SCAN single point with Bader charges (12 atoms, 480 k-points): 22 s on 16 vCPUs (Intel Xeon)."]}}